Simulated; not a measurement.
{"formula": "Zn2TaN3", "space_group": "Cmc2_1", "property": "point defect", "of": {"defect": "Ta on Zn's site"}, "method": {"name": "HSE06 supercell at one k-point, with the atoms held where r²SCAN left them after a search in PBEsol, and corrected for its size", "program": "VASP 6.6.1, with our DFT code for the band gap and the permittivities, and pydefect 0.10.1 for the correction", "known_error": "This sort of defect wasn't checked systematically, but donors' levels deeper than 0.1 eV were 0.3 eV from measured ones on average, and anion vacancies' 0.5 eV."}, "notes": ["Charges from +3 to −1 were calculated, in a supercell of 72 atoms whose images lie 9.8 Å apart. There, at one mean-value k-point, away from Γ, VASP relaxed 17 defect structures with PBEsol, and then, with r²SCAN, the best at each charge that the defect held. A relaxation stops, often at its first step in the second functional, once it is predicted to gain under 4 meV more in the first or 8 meV in the second, and that gain is counted. One that runs out of steps may have up to 50 meV left. The size correction (after Kumagai and Oba) uses a static permittivity of 11.3 to 12.6 by axis.", "Where Ta has a partly filled d or f shell, its levels are less sure, since its structures and spins are r²SCAN's, and a hybrid too can misplace such a shell.", "Only the nearest neighbours are listed, so longer bonds may be left out.", "The remaining notes are on the crystal's structure and ground state.", "The gap in r²SCAN is typically 20 to 30% too narrow, by our tests."], "caution": "Some of these results are doubtful; see the notes after them.", "values": {"host_band_gap_eV": 3.5, "stable_charges": [3, 2, 1, 0, -1], "transition_levels": [{"charges": "+3/+2", "above_valence_band_eV": 2.01, "below_conduction_band_eV": 1.48}, {"charges": "+2/+1", "above_valence_band_eV": 2.03, "below_conduction_band_eV": 1.47}, {"charges": "+1/0", "above_valence_band_eV": 3.11, "below_conduction_band_eV": 0.39}, {"charges": "0/-1", "above_valence_band_eV": 3.43, "below_conduction_band_eV": 0.07}]}, "structure": {"cell": {"a": 9.798, "b": 5.733, "c": 5.376}, "sites": [["Zn", "8b", 0.1721, 0.1616, 0], ["Ta", "4a", 0, 0.3298, 0.4902], ["N", "4a", 0, 0.3462, 0.8588], ["N", "8b", 0.1596, 0.1699, 0.3776]], "relaxed_in": "r²SCAN", "starting_structure": "a calculated one from the Materials Project"}, "ground_state": {"method": "r²SCAN", "program": "our DFT code", "energy_above_hull_meV_per_atom": 0, "magnetic_order": "none"}, "notes_on_the_results": {"notes": ["VASP then ran HSE06 on five of the defect's structures and on the perfect cell, with the atoms held. Those are the states that were stable in r²SCAN or might become so, and the hybrid hasn't tested any other charge. The valence-band top is the perfect cell's highest level, moved by r²SCAN's step from its k-point to the true top, and the gap of 3.5 eV is HSE06's by our DFT code. These values leave out spin–orbit coupling, which narrows the ground state's gap by 0.04 eV.", "As the Fermi level rises through the gap, the defect's charge goes from +3 to +2, then +1, then 0, then −1. (+3/+2) lies 2.01 eV above the valence-band top and 1.48 eV below the conduction-band bottom. (+2/+1) lies 2.03 eV above the valence-band top and 1.47 eV below the conduction-band bottom. (+1/0) lies 3.11 eV above the valence-band top and 0.39 eV below the conduction-band bottom. (0/−1) lies 3.43 eV above the valence-band top and 0.07 eV below the conduction-band bottom.", "Counting from the valence-band top, the study from r²SCAN's energies, in the same gap, has (+3/+2) at 1.98 eV; (+2/+1) at 2.05 eV; (+1/0) at 3.05 eV; (0/−1) at 3.35 eV.", "At a charge of +3, it has 4 N at 1.94 to 2.00 Å, where Zn had 4 N at 2.01 to 2.13 Å. At a charge of +2, with one unpaired electron and 64% of the atoms' spin on three Ta, it has 4 N at 1.95 to 2.03 Å, where Zn had 4 N at 2.01 to 2.13 Å. At a charge of +1, it has 4 N at 1.97 to 2.05 Å, where Zn had 4 N at 2.01 to 2.13 Å. At a charge of 0, with one unpaired electron and 66% of the atoms' spin on two Ta, it has 4 N at 1.98 to 2.12 Å, where Zn had 4 N at 2.01 to 2.13 Å. At a charge of −1, it has 4 N at 1.97 to 2.19 Å, where Zn had 4 N at 2.01 to 2.13 Å.", "The charge +2 is stable by only 0.01 eV, which is within this method's error, so it may not be stable at all. The level (0/−1) lies so near the conduction-band bottom that the charge −1 may not be stable. HSE06 often makes so wide a gap too narrow, by a few tenths of an eV or, in the widest, by over 2 eV, so levels may lie further from one edge or both than is given, and one just inside the true gap may be missed."]}, "run_times": {"this_property": ["Our DFT code, r²SCAN single point (12 atoms, 72 k-points): 10 s on 4 vCPUs (AMD EPYC).", "Our DFT code, HSE06 single point with band energies (12 atoms, 64 k-points, bands at 2 k-points): 38 s on 16 vCPUs (AMD EPYC).", "Our DFT code, r²SCAN single point with band energies (12 atoms, 126 k-points, bands at 4 k-points): 13 s on 4 vCPUs (AMD EPYC).", "Our DFT code, r²SCAN DFPT Γ-point phonons, permittivity and Born charges with their ground state (12 atoms, 90 k-points, further k-points of its own for the field's response): 39 s on 16 vCPUs (Intel Xeon).", "pydefect, finite-size charge corrections, 22 runs: 2 to 3 s each on 4 vCPUs (AMD EPYC), summing to 54 s.", "Its runs, timed or not, include those on the perfect crystal, and the semilocal search for the defect's structures."]}}